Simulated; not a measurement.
{"fragment": "Co(CH2CHCH2)(CO)3", "formula": "CoC6H5O3", "covered_by": "Cl*, 12 in the cell, or 8.1 a nm²", "face": "CoSi₂(111)", "about": "Part of a network of reactions for the thermal atomic layer deposition of CoSi2 on itself. The slab was cut from the crystal at rev-vdW-DF2's lattice (a = 5.349 Å), and is 10.7 Å thick, with its lowest 50% of atoms held and Si outermost. In rev-vdW-DF2 it had the lowest surface energy of 18 endings of 9 low-index faces that aren't polar, each in its smallest cell, at chemical potentials midway between those of the film's equilibria with its two neighbouring solids. In rev-vdW-DF2's tests of this slab with Cl, CO and an adatom, a finer k-mesh than the energies' moved an energy of adsorption by up to 0.02 eV (1.6%), a wider cell (where the site was the same) by 0.01 eV (1.2%), and more held layers by 0.09 eV (7.5%), where the percentages are of those energies' mean size.", "method": "Plane-wave PAW DFT in our DFT code. rev-vdW-DF2 made the structures and vibrations, from starts that learned potentials proposed, and r²SCAN+rVV10, optB88-vdW and RPBE are single points on those structures. optB88-vdW is close kin to rev-vdW-DF2, so their agreement shows little. RPBE has no dispersion, so it binds large fragments too weakly, to the slab and to each other. A star marks what is adsorbed. Energies are electronic, with no zero-point energy unless they say so. PET-MAD ran with D3 dispersion. The slab is Co48Si96, with its lowest 72 atoms held, in a cell of 1.49 nm² by 32.5 Å, with a dipole correction. Its k-mesh is 2×2 shifted for structures and 3×3 shifted for energies, which are extrapolated from a Gaussian smearing of 0.2 eV. Each energy had a search for lower electronic states. rev-vdW-DF2's also tested for a magnet, and the other methods have spin only where it found one. In a bond or a structure the slab's atoms are marked (s) and the layer's (l), and z is from the slab's highest atom under the layer alone. Atoms count as bonded within 1.22 times the sum of their covalent radii plus 0.1 Å, and hollows of different stacking aren't told apart. Wavenumbers are with the slab held still, so by the reduced mass the stretch of a bond to one of its atoms is too low, by up to about half where that atom is much the lighter. The layer is held still too, so the stretch of a heavy atom's bond to one of its light atoms can be several times too low. The layer's copies are spectators, and whatever the equation names is added to them. Every structure has that same count, which stay whole on the slab but are arranged anew, and its energy is taken against the layer alone, as its own search arranged it, which needn't be the lowest way. What is added can squeeze the spectators into the rest of a small cell, which can cost more than on a wide face at this coverage. Only a metal atom that is added, bare or in a complex, may bond to spectators, and not if one of its ligands is their like. Any other bond to one counts as another species, and so as another step. Whether such a layer would form, or last at a process's temperature, isn't tested here.", "the_layer_alone_in_rev-vdW-DF2": {"copies_by_their_bonds": {"Cl to 1 Si": 12}, "it_rebuilds_the_face": "It moves atoms of the slab by up to about 0.9 Å."}, "known_errors": ["Against 9 binding energies of H, O and small molecules on Ru, Rh and Ir, derived from measurements, the mean absolute error was 0.33 eV (29% of the mean size) in rev-vdW-DF2, 0.49 (43%) in r²SCAN+rVV10, 0.33 (29%) in optB88-vdW and 0.29 (25%) in RPBE. In rev-vdW-DF2, all of them were too strong. RPBE's error is mostly that of NH₃ and two alkanes, which it binds too weakly or not at all. In rev-vdW-DF2, 7 differences between them of over 0.2 eV (0.61 on average) were 25% off, and 100% had the right sign. So rev-vdW-DF2 missed our pass mark (0.2 eV and 25%, with differences under 50% off and 85% right in sign). Trends between faces are barely tested. No measured case had a halogen, a precursor or a large ligand, or was on Mo or a compound.", "In all 26 whole reactions that were checked against tabulated enthalpies (of metal halides, carbonyls and RuO₄), all four methods put the way from the gaseous precursor to the film too far uphill, by a mean 1.6 to 1.9 eV a molecule (47% to 57% of the mean size). Their spread doesn't show this error, and how it's shared among the steps is unknown.", "That check is of clean faces. Among spectators only two values were checked, water's binding among O on Ru and CO's barrier to burning among O on Rh (with 0.44 of a layer, against the measured 0.5), and the mean absolute error was 0.18 eV (20% of the mean size) in rev-vdW-DF2, 0.33 (37%) in r²SCAN+rVV10, 0.18 (21%) in optB88-vdW and 0.27 (30%) in RPBE. These are too few for a pass.", "A lower arrangement may exist. A fragment that is no step's reactant has seldom had such a start.", "Of 161 random states and tops on covered faces, a search twice as long from another seed found one lower by over 0.1 eV for 29 (18%), by 1.12 eV at most, and only a higher one for 25. It found one for 1 of the 2 that had none.", "In 14 random cases with no spin in the narrower cells, VASP's r²SCAN+rVV10 gave the saddles' heights over their two ends within 0.008 eV of this program's on average (1.0% of their mean size), and 0.04 eV at worst."], "search": "The learned potential PET-MAD relaxed 112 starts, and then 96 changes to the lowest. The starts brought the free molecule down onto the layer or into a hole in it, or took its poses from the clean face, so a lower form may lie behind a barrier. Another learned potential relaxed the lowest again. DFT relaxed 4 of the proposed structures.", "reaction": "Co(CH2CHCH2)(CO)3(g) → Co(CH2CHCH2)(CO)3*", "its_energy_eV": {"covered": {"rev-vdW-DF2": -0.42, "r²SCAN+rVV10": -0.48, "optB88-vdW": -0.59, "RPBE": 0.15, "range": "0.74 eV, 180% of their mean size (0.17 eV without RPBE)", "signs": "differ, but only by RPBE's"}, "clean": {"rev-vdW-DF2": -0.56, "r²SCAN+rVV10": -0.62, "optB88-vdW": -0.69, "RPBE": 0.29}}, "rise_from_the_clean_face_eV": {"rev-vdW-DF2": 0.14, "r²SCAN+rVV10": 0.14, "optB88-vdW": 0.1, "RPBE": -0.14, "range": "0.28 eV, 215% of their mean size (0.04 eV without RPBE)", "signs": "differ, but only by RPBE's"}, "in_rev-vdW-DF2": {"bonded": "it lies clear of the slab", "bonded_on_the_clean_face": "no bond to the slab", "bonds_to_the_slab_Å": "none, and the nearest contact is 4.35 Å", "own_bonds_Å": {"Co1–C2": 2.11, "Co1–C5": 2.02, "C2–C5": 1.41, "Co1–C7": 2.11, "C5–C7": 1.41, "Co1–C10": 1.8, "C10–O11": 1.15, "Co1–C12": 1.77, "C12–O13": 1.15, "Co1–C14": 1.77, "C14–O15": 1.15}, "bader_charge_e": 0.14, "bader_charges_e": {"Co1": 0.67, "C2": -0.11, "C5": -0.07, "C7": -0.11, "C10": 0.94, "O11": -1.12, "C12": 0.95, "O13": -1.11, "C14": 0.95, "O15": -1.11}, "work_function_eV": {"the_layer_alone": 5.96, "with_it": 5.66}, "wavenumbers_cm-1": "18 24 31 36 40 47 75 80 86 89 118 125 329 354 362 367 406 449 472 476 494 520 535 564 583 771 782 910 926 937 955 1015 1197 1216 1385 1469 1488 1997 1998 2035 3047 3048 3096 3131 3133", "to_the_nearest_spectators_Å": ["H6–Cl(l) 2.79", "H6–Cl(l) 2.83", "H6–Cl(l) 2.84"], "structure_Å": "Co1 0.00 0.00 5.80; C2 1.91 -0.88 5.59; H3 2.19 -1.20 6.60; H4 2.68 -0.34 5.04; C5 0.89 -1.57 4.89; H6 0.83 -1.51 3.80; C7 -0.18 -2.10 5.65; H8 0.00 -2.48 6.65; H9 -1.04 -2.51 5.13; C10 -0.07 0.16 7.59; O11 -0.15 0.31 8.73; C12 0.63 1.56 5.25; O13 1.05 2.58 4.93; C14 -1.67 0.21 5.25; O15 -2.77 0.35 4.94; Cl(l) 1.89 0.39 2.06; Cl(l) 1.90 -3.46 2.06; Cl(l) -1.41 -1.53 2.06"}, "doubts": ["Some of these results are doubtful; see the notes after them."], "notes_on_the_results": {"doubts": ["Co(CH2CHCH2)(CO)3*, with the layer, moves an atom of the slab by about 0.95 Å, so it doesn't simply lie on the face as that was cut."]}, "run_times": ["a search for a fragment's layers with the learned potential PET-MAD (168 atoms): 7,749 s on 16 vCPUs (AMD EPYC).", "anneals by molecular dynamics, and relaxations with a learned potential, and not DFT (156 atoms): 83 s on one shared H100.", "relaxations with a learned potential, and not DFT, 2 runs (156 to 171 atoms): 1 to 2 s each on one shared H100.", "rev-vdW-DF2 relaxation of a slab in our DFT code, 8 runs (156 to 171 atoms): 94 to 3,636 s each on 16 vCPUs (AMD EPYC, Intel Xeon).", "rev-vdW-DF2 single point on a slab in our DFT code, with a search for lower electronic states, 3 runs (156 atoms): 71 to 871 s each on 16 vCPUs (AMD EPYC, Intel Xeon).", "a search for a fragment's poses with the learned potential PET-MAD (159 atoms): 2,189 s on 16 vCPUs (AMD EPYC).", "a search for a fragment's poses among spectators with the learned potential PET-MAD (171 atoms): 1,758 s on 16 vCPUs (Intel Xeon).", "r²SCAN+rVV10 single point on a slab in our DFT code, with a search for lower electronic states, 2 runs (156 to 171 atoms): 331 to 585 s each on 16 vCPUs (AMD EPYC, Intel Xeon).", "optB88-vdW single point on a slab in our DFT code, with a search for lower electronic states, 2 runs (156 to 171 atoms): 120 to 155 s each on 16 vCPUs (AMD EPYC, Intel Xeon).", "RPBE single point on a slab in our DFT code, with a search for lower electronic states, 2 runs (156 to 171 atoms): 96 to 136 s each on 16 vCPUs (AMD EPYC, Intel Xeon).", "a run of our DFT code that needed more memory (171 atoms): 319 s on 16 vCPUs (AMD EPYC).", "rev-vdW-DF2 single point on a slab in our DFT code, with a search for lower electronic states (171 atoms): 642 s on 32 vCPUs (AMD EPYC).", "rev-vdW-DF2 force constants of an adsorbate by finite differences in our DFT code, 3 runs (171 atoms): 928 to 1,561 s each on 16 vCPUs (AMD EPYC, Intel Xeon)."]}